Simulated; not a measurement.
{"formula": "RbMnRhCl6", "space_group": "P312", "property": "magnetic ground state among collinear orders", "method": {"name": "r²SCAN+U+rVV10 (U = 1.7 eV on Mn)", "program": "dft", "known_error": "On oxides and halides with a U in our tests, it told rightly whether a magnet has a net moment or is an antiferromagnet in 158 of 184, missed measured ordered moments by 0.3 μB on average, and gave an order to 10 of 11 that really have none. Its competing phases and elements may have used any of our builds. Put on one zero, their energies agreed within 0.13 meV per atom in nine of ten, but about one magnetic run in fifty ended in another state."}, "notes": ["The moments are spins alone, and a site's is that within a sphere whose radius is about 0.4 of its atom's shortest bond.", "In our tests on five chlorides and bromides, the gap in r²SCAN with a U was up to 1.5 eV too narrow."], "caution": "Some of these results are doubtful; see the notes after them.", "values": {"magnetic_order": "ferromagnetic", "kind_of_order_is_decided_in_this_method": false, "net_moment_μB_per_formula_unit": 5.0, "magnetisation_T": 0.23, "site_moments_μB": {"Mn": 4.49}}, "structure": {"cell": {"a": 6.308, "c": 7.297}, "sites": [["Rb", "1a", 0, 0, 0], ["Mn", "1d", "1/3", "2/3", 0.5], ["Rh", "1f", "2/3", "1/3", 0.5], ["Cl", "6l", 0.3724, 0.0218, 0.6872]], "relaxed_in": "r²SCAN+U+rVV10 (U = 1.7 eV on Mn)", "starting_structure": "a calculated one from the Alexandria database"}, "ground_state": {"method": "r²SCAN+U+rVV10", "program": "dft", "energy_above_hull_meV_per_atom": 36}, "notes_on_the_results": {"notes": ["The lowest orders that were compared lie within 1 meV per magnetic atom of each other, so in this method the crystal would order only below about 10 K, if at all, unless other pairs of spins couple more strongly.", "The magnetic order is undecided, since the lowest states are too close to rank with confidence. One of them has opposed spins and no net moment, and the values are for another.", "This is the lowest state found from four collinear starts. With the full k-points, and relaxed only where that promised a gain, the best other state, in which the share of Mn–Mn pairs that are opposed is none at 6.31 Å and all at 7.30 Å, lies within 0.1 meV per Mn of it."]}}